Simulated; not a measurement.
{"series": "Loss of NCO from M(NCO)3 as a radical, in the gas", "what_changes": "the central atom, M", "about": "These values are gathered from the members' own records, and the series may have further members that aren't given here. A pair of members is compared in the methods that have both. The methods disagree on it if two put it in opposite orders, each by more than any stated margin, and it's otherwise too close to tell if one is within that margin. Signs are counted likewise. A percentage is null where the mean size is within the margin. Agreement between methods doesn't show that they're right.", "quantities": [{"quantity": "the reaction's enthalpy at 298 K, in kJ/mol", "methods_and_checks": [{"for": ["Sc(NCO)3", "Y(NCO)3", "La(NCO)3"], "about": "Single points, in Gaussian bases, on PBE0-D3(BJ) structures, with shared vibrational and spin–orbit terms. CCSD(T) is in a triple-zeta basis, with MP2's correction to quadruple zeta. A member may never have been made. The check that follows covers only the members that are marked as within it. On 30 measured transition metals' bond enthalpies (nearly all to F, Cl or methyl, and none of them to Zr or Hf), ωB97M-V is off by a mean of 18 kJ/mol (4.8%), and passes the marks that were set beforehand."}, {"for": ["B(NCO)3", "Al(NCO)3", "Ga(NCO)3", "In(NCO)3", "P(NCO)3", "As(NCO)3", "Sb(NCO)3", "Bi(NCO)3"], "about": "Single points, in Gaussian bases, on PBE0-D3(BJ) structures, with shared vibrational and spin–orbit terms. CCSD(T) is in a triple-zeta basis, with MP2's correction to quadruple zeta. A member may never have been made. The check that follows covers only the members that are marked as within it. On 36 measured main-group bond enthalpies (nearly all to H, halogens or alkyls, and none of them to Ga or In), ωB97M-V is off by a mean of 10 kJ/mol (3.1%), and passes the marks that were set beforehand."}], "members": [{"member": "Sc(NCO)3", "ωB97M-V": 501.3, "PBE0-D3(BJ)": 502.3, "r²SCAN-D4": 500.9, "ωB97M(2)": 510.2, "CCSD(T)": 520.9}, {"member": "Y(NCO)3", "ωB97M-V": 515.0, "PBE0-D3(BJ)": 503.5, "r²SCAN-D4": 499.7, "ωB97M(2)": 509.2, "CCSD(T)": 513.5}, {"member": "La(NCO)3", "ωB97M-V": 511.4, "PBE0-D3(BJ)": 499.5, "r²SCAN-D4": 492.8, "ωB97M(2)": 505.7, "CCSD(T)": 502.6}, {"member": "B(NCO)3", "ωB97M-V": 553.6, "PBE0-D3(BJ)": 538.5, "r²SCAN-D4": 522.3, "ωB97M(2)": 557.1, "CCSD(T)": 548.1}, {"member": "Al(NCO)3", "ωB97M-V": 522.0, "PBE0-D3(BJ)": 500.8, "r²SCAN-D4": 495.2, "ωB97M(2)": 515.7, "CCSD(T)": 514.2}, {"member": "Ga(NCO)3", "ωB97M-V": 407.0, "PBE0-D3(BJ)": 402.0, "r²SCAN-D4": 390.0, "ωB97M(2)": 416.6, "CCSD(T)": 416.9}, {"member": "In(NCO)3", "ωB97M-V": 344.1, "PBE0-D3(BJ)": 334.1, "r²SCAN-D4": 320.7, "ωB97M(2)": 350.3, "CCSD(T)": 345.2}, {"member": "P(NCO)3", "ωB97M-V": 355.1, "PBE0-D3(BJ)": 347.4, "r²SCAN-D4": 335.9, "ωB97M(2)": 361.9, "CCSD(T)": 353.4}, {"member": "As(NCO)3", "ωB97M-V": 313.8, "PBE0-D3(BJ)": 314.3, "r²SCAN-D4": 306.1, "ωB97M(2)": 325.9, "CCSD(T)": 316.1}, {"member": "Sb(NCO)3", "ωB97M-V": 326.8, "PBE0-D3(BJ)": 326.1, "r²SCAN-D4": 319.9, "ωB97M(2)": 337.7, "CCSD(T)": 330.1}, {"member": "Bi(NCO)3", "ωB97M-V": 288.9, "PBE0-D3(BJ)": 292.1, "r²SCAN-D4": 287.4, "ωB97M(2)": 300.5, "CCSD(T)": 295.0}], "agreement": {"margin": 4.0, "all methods": {"on_each_member's_sign": {"agree": 11, "disagree": 0}, "on_each_pair's_order": {"agree": 48, "disagree": 4, "too_close_to_tell": 3}}, "PBE0-D3(BJ) against ωB97M-V": {"on_each_member's_sign": {"agree": 11, "disagree": 0}, "on_each_pair's_order": {"agree": 49, "disagree": 0, "too_close_to_tell": 6}, "mean_difference": -7.13, "mean_absolute_difference_as_percent_of_the_mean_size": 1.9, "mean_absolute_difference_in_changes_between_members_as_percent_of_their_mean_size": 7.8}, "r²SCAN-D4 against ωB97M-V": {"on_each_member's_sign": {"agree": 11, "disagree": 0}, "on_each_pair's_order": {"agree": 48, "disagree": 3, "too_close_to_tell": 4}, "mean_difference": -15.3, "mean_absolute_difference_as_percent_of_the_mean_size": 3.6, "mean_absolute_difference_in_changes_between_members_as_percent_of_their_mean_size": 10.4}, "ωB97M(2) against ωB97M-V": {"on_each_member's_sign": {"agree": 11, "disagree": 0}, "on_each_pair's_order": {"agree": 52, "disagree": 1, "too_close_to_tell": 2}, "mean_difference": 4.71, "mean_absolute_difference_as_percent_of_the_mean_size": 1.9, "mean_absolute_difference_in_changes_between_members_as_percent_of_their_mean_size": 7.1}, "CCSD(T) against ωB97M-V": {"on_each_member's_sign": {"agree": 11, "disagree": 0}, "on_each_pair's_order": {"agree": 50, "disagree": 3, "too_close_to_tell": 2}, "mean_difference": 1.55, "mean_absolute_difference_as_percent_of_the_mean_size": 1.5, "mean_absolute_difference_in_changes_between_members_as_percent_of_their_mean_size": 8.2}}}, {"quantity": "the length of the bond that breaks, in Å", "methods_and_checks": ["Relaxed in PBE0-D3(BJ), in the DFT code. On 33 measured gas-phase bond lengths, PBE0-D3(BJ) is off by a mean of 0.009 Å (0.5%), and passes the marks that were set beforehand."], "members": [{"member": "Sc(NCO)3", "PBE0-D3(BJ)": 1.977}, {"member": "Y(NCO)3", "PBE0-D3(BJ)": 2.138}, {"member": "La(NCO)3", "PBE0-D3(BJ)": 2.271}, {"member": "B(NCO)3", "PBE0-D3(BJ)": 1.424}, {"member": "Al(NCO)3", "PBE0-D3(BJ)": 1.743}, {"member": "Ga(NCO)3", "PBE0-D3(BJ)": 1.798}, {"member": "In(NCO)3", "PBE0-D3(BJ)": 2.0}, {"member": "P(NCO)3", "PBE0-D3(BJ)": 1.691}, {"member": "As(NCO)3", "PBE0-D3(BJ)": 1.84}, {"member": "Sb(NCO)3", "PBE0-D3(BJ)": 2.021}, {"member": "Bi(NCO)3", "PBE0-D3(BJ)": 2.124}]}]}